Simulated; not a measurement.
{"formula": "MgMnV(PO4)2F2", "space_group": "P-1", "property": "lattice thermal conductivity", "of": {"temperature_K": 600}, "method": {"name": "the phonons' Boltzmann equation with three-phonon, four-phonon and isotope scattering but none by spins, and wave-like tunnelling between branches, on forces from r²SCAN+U", "program": "The DFT code, phono3py 4.13 and FourPhonon 1.3, with our own scripts for the force constants", "known_error": "In our test of r²SCAN near 300 K on 7 crystals with such strongly damped phonons, it was typically a factor of 1.4 from the measured value, and mostly too low. None of those was a metal or a magnet, or held hydrogen."}, "notes": ["The crystal is taken as perfectly ordered, and any mixing of its elements on one kind of site, as in a solid solution, would usually lower the conductivity, and greatly if their masses differ widely.", "The conductivity is a mean over directions, for the perfect lattice as it is at 0 K, whether or not that survives to this temperature.", "The force constants were fitted to the forces in 70 randomly displaced supercells, with Born charges found by perturbation theory with PBEsol+U, on the crystal as relaxed in that, with a U of 3.9 eV on Mn and 2.4 eV on V.", "The forces are those of the antiferromagnetic state that was calculated, at 0 K. Heat that the spins carry is left out, and so is their scattering of phonons. That scattering would lower the lattice's part, above all where the spins are disordered. In our test at 300 K, MnF₂, MnO and MnTe, and NiO and Fe₂O₃ with a U, came out at 0.7 to 1.4 times their measured conductivities, but Cr₂O₃ at 3.4 times.", "The strongest bonds set the cubic forces' share, which says little of a loosely held atom.", "The carriers' medians are weighted by the heat that each mode carries, and that of the free path needn't be the product of the other two. These medians follow whichever modes still carry the heat, so more scattering can raise them.", "Branches are counted from the lowest at each wavevector.", "The phonons' mesh has 567 wavevectors, and a listed mode's share of the heat is that of all its equivalent wavevectors together. The modes nearest Γ also stand for the longer waves that the mesh misses, so their shares, and those of the lowest frequencies, depend on the mesh. The four-phonon rates are sampled at random, so the lifetime and share of a mode that is scattered mostly that way can be far off.", "Tunnelling between branches is in the conductivity, and is left out of the shares of the heat and of the medians.", "An element's sites are numbered in the order in which the structure lists them.", "The heat capacity and the diffusivity too are the vibrations' alone.", "Wavevectors q are in the reciprocal axes of the conventional cell.", "The remaining notes are on the crystal's structure and ground state.", "In our tests on oxides, the gap in r²SCAN with a U missed measured ones by 0.5 eV on average, and was about as often too wide as too narrow.", "r²SCAN+U can choose the wrong magnetic order, or give one to a crystal that really has none."], "caution": "Some of these results are doubtful; see the notes after them.", "values": {"conductivity_W_per_m_K": 3.1, "conductivity_by_axis_W_per_m_K": {"a": 2.6, "b": 3.9, "c": 3.1}, "principal_conductivities_W_per_m_K": [2.4, 2.9, 4.0], "isotopically_pure_conductivity_W_per_m_K": 3.1, "conductivity_in_100_nm_grains_W_per_m_K": 2.8, "conductivity_by_axis_within_one_100_nm_grain_W_per_m_K": {"a": 2.4, "b": 3.6, "c": 2.8}, "frequency_below_which_heat_is_carried_in_100_nm_grains_cm-1": {"50%": 102, "90%": 340}, "percent_of_heat_by_the_lowest_three_branches_in_100_nm_grains": 55, "lattice_thermal_diffusivity_mm2_per_s": 1.0, "isochoric_heat_capacity_MJ_per_m3_K": 3.09, "heat_carriers": {"median_free_path_nm": 3.9, "median_speed_km_per_s": 3.4, "median_lifetime_ps": 1.3, "percent_of_heat_capacity_that_carries_half_the_heat": 2.1}, "frequency_below_which_heat_is_carried_cm-1": {"50%": 88, "90%": 318}, "percent_of_heat_by_frequency_cm-1": {"0 to 100": 55, "100 to 200": 26, "200 to 300": 8, "300 to 400": 4, "400 to 500": 2, "500 to 600": 2, "over 600": 3}, "percent_of_heat_by_branch": {"1": 20, "2": 22, "3": 17, "4": 5, "5": 3, "6": 3, "7 to 45": 30}, "modes_that_carry_the_most_heat": [{"branch": 3, "at": "q = (0, 0, 1/7)", "equivalent_wavevectors": 2, "frequency_cm-1": 50, "speed_km_per_s": 6.5, "lifetime_ps": 7.7, "percent_of_heat": 2.0}, {"branch": 3, "at": "q = (0, 1/9, 0)", "equivalent_wavevectors": 2, "frequency_cm-1": 62, "speed_km_per_s": 8.0, "lifetime_ps": 4.7, "percent_of_heat": 1.9}, {"branch": 2, "at": "q = (0, 1/9, 0)", "equivalent_wavevectors": 2, "frequency_cm-1": 35, "speed_km_per_s": 4.6, "lifetime_ps": 13, "percent_of_heat": 1.7}, {"branch": 3, "at": "q = (1/9, 0, 0)", "equivalent_wavevectors": 2, "frequency_cm-1": 49, "speed_km_per_s": 5.7, "lifetime_ps": 7.6, "percent_of_heat": 1.6}, {"branch": 3, "at": "q = (0, 1/9, 1/7)", "equivalent_wavevectors": 2, "frequency_cm-1": 74, "speed_km_per_s": 8.3, "lifetime_ps": 3.6, "percent_of_heat": 1.6}, {"branch": 2, "at": "q = (1/9, 0, 0)", "equivalent_wavevectors": 2, "frequency_cm-1": 35, "speed_km_per_s": 4.5, "lifetime_ps": 10.0, "percent_of_heat": 1.4}, {"branch": 3, "at": "q = (1/9, 0, 1/7)", "equivalent_wavevectors": 2, "frequency_cm-1": 69, "speed_km_per_s": 7.6, "lifetime_ps": 3.5, "percent_of_heat": 1.3}, {"branch": 2, "at": "q = (0, 0, 1/7)", "equivalent_wavevectors": 2, "frequency_cm-1": 34, "speed_km_per_s": 4.6, "lifetime_ps": 9.3, "percent_of_heat": 1.2}], "heat_capacity_weighted_anharmonic_linewidth_percent_of_frequency": 4.9, "cubic_forces_at_classical_thermal_displacements_percent_of_harmonic": 20, "four_phonon_percent_of_heat_carrying_phonons_scattering": 22, "tunnelling_percent_of_conductivity": 26}, "structure": {"cell": {"a": 5.205, "b": 5.374, "c": 7.269, "alpha": 69.09, "beta": 70.59, "gamma": 89.32}, "sites": [["Mg", "1a", 0, 0, 0], ["Mn", "1c", 0, 0.5, 0], ["V", "1f", 0.5, 0, 0.5], ["P", "2i", 0.389, 0.6331, 0.2519], ["O", "2i", 0.1764, 0.6901, 0.1443], ["O", "2i", 0.318, 0.2816, 0.9099], ["O", "2i", 0.3466, 0.3351, 0.3884], ["O", "2i", 0.346, 0.8175, 0.3823], ["F", "2i", 0.1693, 0.8909, 0.7505]], "relaxed_in": "r²SCAN+U (U = 1.7 eV on Mn and 1 eV on V)", "starting_structure": "a calculated one from the Materials Project"}, "ground_state": {"method": "r²SCAN+U", "program": "dft", "energy_above_hull_meV_per_atom": 50, "magnetic_order": "antiferromagnetic"}, "notes_on_the_results": {"notes": ["Those differ slightly, which adds to the error of any difference between the runs, and can by itself fail a check.", "The direction of the lowest principal value lies 21° from the normal to b and c.", "The conductivity would be 25% higher without four-phonon scattering, and 1% lower in the relaxation-time approximation.", "Our own correction for the longest sound waves, which phono3py's mesh samples poorly, gives 9% of the conductivity.", "The grains' walls are taken to scatter every phonon. The conductivity in grains includes 0.81 W/(m K) of tunnelling, which was calculated again with the walls' scattering added to the modes' widths. The values by axis within one grain include tunnelling.", "Tunnelling isn't calculated again for the mean values without four-phonon scattering and with one isotope of each element, but is held at 0.80 W/(m K).", "By the fitted force constants, the lowest optical mode at Γ is 97 cm⁻¹, with 91% of its kinetic energy on O (50% on O3 and 39% on O4); and the lowest mode of the waves that double the cell, at q = (1/2, 0, 1/2), is 41 cm⁻¹, with 32% of its kinetic energy on O (11% on O3), 27% on Mn, 20% on V and 11% on F. A mode can be low because its atoms are heavy, so these shares needn't show which atom is held most loosely.", "At 600 K its phonons are strongly damped. Heat then also shifts their frequencies, which is left out, and can change the value by a third or more.", "A separate calculation of its harmonic spectrum, by frozen waves, found no imaginary mode at its own wavevectors."]}, "run_times": {"this_property": ["Drawing of randomly displaced supercells: 5 s on 4 vCPUs (AMD EPYC).", "r²SCAN+U single point, 72 runs (spin-polarised): from 96 s (90 atoms, 16 k-points) to 30 min (150 atoms, 16 k-points) on 16 vCPUs, summing to 7.2 h.", "r²SCAN+U single point, 2 runs (120 atoms, 20 k-points, spin-polarised): 24 to 34 min each on 16 vCPUs (AMD EPYC).", "PBEsol+U single point, 4 runs (30 atoms, spin-polarised): from 9 s (30 k-points) to 33 s (144 k-points) on 16 vCPUs, summing to 83 s.", "PBEsol+U search for the lowest filling of the orbitals (30 atoms, 8 k-points, spin-polarised, light settings): 88 s on 4 vCPUs (AMD EPYC).", "PBEsol+U relaxation (30 atoms, 60 k-points, spin-polarised, 6 steps): 38 s on 16 vCPUs (AMD EPYC).", "PBEsol+U single point with band energies, 3 runs (30 atoms, 105 k-points, spin-polarised): from 24 s (bands at 15 k-points) to 73 s (bands at 226 k-points) on 16 vCPUs, summing to 2.1 min.", "PBEsol+U DFPT permittivity and Born charges with their ground state (30 atoms, 72 k-points, further k-points of its own for the field's response, spin-polarised): 1.9 min on 16 vCPUs (AMD EPYC).", "phono3py and FourPhonon, phonon Boltzmann transport with three-phonon scattering and randomly sampled four-phonon processes, after a fit of force constants to given forces (15 atoms, 567 three-phonon q-points): 8.7 min on 16 vCPUs (AMD EPYC).", "Together these used 135 vCPU-hours."]}}